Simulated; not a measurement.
{"formula": "Mg2Pd2CuZn5", "space_group": "P4/mbm", "property": "electric field gradients and quadrupole couplings", "method": {"name": "r²SCAN", "program": "dft", "known_error": "In our tests on 74 crystals, 83 quadrupole couplings of various elements lay typically 10% from the measured ones, and within 25% four times in five, though small ones can be far off."}, "caution": "Some of these results are doubtful; see the notes after them.", "structure": {"cell": {"a": 8.981, "c": 3.864}, "sites": [["Mg", "4g", 0.1716, 0.6716, 0], ["Pd", "4g", 0.3748, 0.8748, 0], ["Cu", "2a", 0, 0, 0], ["Zn", "2c", 0, 0.5, 0.5], ["Zn", "8j", 0.0699, 0.1918, 0.5]], "relaxed_in": "r²SCAN", "starting_structure": "a calculated one from the Alexandria database"}, "values": {"sites": null}, "ground_state": {"method": "r²SCAN", "program": "dft", "energy_above_hull_meV_per_atom": 107, "magnetic_order": "none"}, "notes_on_the_results": {"notes": ["The gradients are for atoms at rest. Vzz is the tensor's principal value of largest size, in 10²¹ V/m², and η its asymmetry. C_Q is the size of eQVzz/h, for ⁶³Cu, which has spin 3/2 and Q = −220 mb (Stone, IAEA, INDC(NDS)-0833, 2021). A site's number counts its element's sites in the structure's order. None is given as a value, since a gradient at Cu didn't settle.", "The gradient at Cu didn't settle, since its Vzz of about 0.00 changes by 0.14 on a coarser mesh of k-points.", "Vzz at other sites: Mg −2.29, Pd +2.16 (with η = 0.82, so of unsure sign), Zn1 +7.25, Zn2 +3.18.", "At another element's site that isn't called unsure, a coarser mesh of k-points may change the gradient by up to a quarter, or by 0.04 × 10²¹ V/m² where it is small."]}, "run_times": {"this_property": ["r²SCAN single point with electric field gradients, 2 runs (20 atoms): 16 s (288 k-points) and 36 s (600 k-points) on 16 vCPUs (Intel Xeon)."]}}